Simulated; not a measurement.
{"formula": "YCoNiGe2", "space_group": "I-4m2", "property": "band gap", "method": {"name": "HSE06, without phonons or spin–orbit coupling", "program": "dft", "known_error": "In our tests HSE06 closed several narrow gaps, of up to 0.3 eV, and an optical one of 0.75 eV. A zero can also be false where the real crystal has a lower symmetry."}, "notes": ["The remaining notes are on the crystal's structure and ground state.", "r²SCAN can give a metal moments that are too large, or that the real one lacks, and can choose the wrong order."], "values": {"band_gap_eV": 0.0}, "structure": {"cell": {"a": 4.022, "c": 9.838}, "sites": [["Y", "2a", 0, 0, 0], ["Co", "2c", 0, 0.5, 0.25], ["Ni", "2d", 0, 0.5, 0.75], ["Ge", "4e", 0, 0, 0.3712]], "relaxed_in": "r²SCAN", "starting_structure": "a calculated one from the Alexandria database"}, "ground_state": {"method": "r²SCAN", "program": "dft", "energy_above_hull_meV_per_atom": 0, "band_gap_eV": 0.0, "magnetic_order": "ferromagnetic"}, "notes_on_the_results": {"notes": ["Neither spin has a gap at the Fermi level in HSE06."]}, "run_times": {"this_property": ["HSE06 single point with band energies (5 atoms, 243 k-points, bands at 8 k-points, spin-polarised): 40 s on 16 vCPUs (AMD EPYC).", "HSE06 single point (5 atoms, 243 k-points, spin-polarised): 24 s on 16 vCPUs (AMD EPYC).", "Together these used 17 vCPU-minutes."]}}